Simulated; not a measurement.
{"formula": "Nb2Cu3Zn", "space_group": "P6_3/mmc", "property": "Bader charges", "method": {"name": "r²SCAN, with Bader's analysis of the density", "program": "our DFT code", "known_error": "In our tests on over 100 crystals, our DFT code's and VASP's mean charges of an element differed by 0.01 e in the median, and by about 0.3 e at most, in perchlorates, where our DFT code's match a calculation with all the electrons."}, "notes": ["A Bader charge is not an oxidation state: in a salt it's usually smaller, and in an alloy it also counts how the atoms share the space.", "Our own script averages the atoms' charges, and gives any maximum of the density on a bond between two like atoms of a non-metal or metalloid to those atoms.", "Electrons between the atoms, as in an electride, count as an atom's unless the density has a maximum there.", "The remaining notes are on the crystal's structure and ground state.", "r²SCAN can give a metal moments that are too large, or that the real one lacks, and can choose the wrong order."], "structure": {"cell": {"a": 4.946, "c": 7.881}, "sites": [["Nb", "4f", "1/3", "2/3", 0.0624], ["Cu", "6h", 0.8294, 0.6588, 0.25], ["Zn", "2a", 0, 0, 0]], "relaxed_in": "r²SCAN", "starting_structure": "a calculated one from the Alexandria database"}, "values": {"mean_charges_e": {"Nb": 0.84, "Cu": -0.48, "Zn": -0.24}, "mean_basin_volumes_Å3": {"Nb": 15.8, "Cu": 13.0, "Zn": 12.9}}, "ground_state": {"method": "r²SCAN", "program": "our DFT code", "energy_above_hull_meV_per_atom": 65, "magnetic_order": "ferromagnetic"}, "run_times": {"this_property": ["Our DFT code, r²SCAN single point with Bader charges (12 atoms, 700 k-points, spin-polarised): 31 s on 16 vCPUs (Intel Xeon)."]}}